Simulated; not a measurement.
{"formula": "Zr4O5N2", "space_group": "I4cm", "property": "band gap", "method": {"name": "HSE06, without phonons or spin–orbit coupling, but for the values that name the coupling", "program": "dft", "known_error": "In our tests on 150 semiconductors to which it gave 1 to 4 eV, HSE06 missed the measured gap by 0.3 eV on average, and was up to about 1 eV too narrow in ionic ones."}, "notes": ["Coordinates of k are in the reciprocal axes of the conventional cell."], "caution": "The crystal's structure or ground state is in some doubt; see the notes after the results.", "values": {"band_gap_eV": 3.59, "gap_type": "indirect", "valence_top_at": "zone-boundary point k = (1, 0, 0)", "conduction_bottom_at": "Γ", "least_direct_gap_eV": 3.75, "least_direct_gap_at": "Γ", "band_gap_with_spin_orbit_eV": 3.59}, "structure": {"cell": {"a": 10.21, "c": 10.089}, "sites": [["Zr", "4a", 0, 0, 0], ["Zr", "4b", 0.5, 0, 0.0346], ["Zr", "8c", 0.229, 0.729, 0.0233], ["Zr", "16d", 0.0297, 0.2443, 0.2508], ["O", "8c", 0.122, 0.622, 0.1802], ["O", "16d", 0.1036, 0.137, 0.6262], ["O", "16d", 0.1169, 0.1495, 0.8808], ["N", "8c", 0.1105, 0.6105, 0.8914], ["N", "8c", 0.1365, 0.6365, 0.6127]], "relaxed_in": "r²SCAN", "starting_structure": "a calculated one from the Materials Project"}, "ground_state": {"method": "r²SCAN", "program": "dft", "energy_above_hull_meV_per_atom": 1, "band_gap_eV": 2.76, "magnetic_order": "none"}, "notes_on_the_results": {"notes": ["Spin–orbit coupling doesn't change the gap in r²SCAN on this structure, and so is taken not to change HSE06's.", "The remaining notes are on the crystal's structure and ground state.", "Learned potentials relaxed some other structures of this formula and put them higher, and DFT didn't calculate them, so one may still be lower."]}, "run_times": {"this_property": ["HSE06 single point with band energies (44 atoms, 3×3×3 k-mesh, bands at 5 k-points): 73 s on 32 vCPUs (AMD EPYC).", "r²SCAN+SOC single point with band energies (44 atoms, 3×3×3 k-mesh, with a search for the band edges over many further k-points): 2.5 min on 16 vCPUs (AMD EPYC).", "Together these used 80 vCPU-minutes.", "Of these, the runs added for a study of the band edges with spin–orbit coupling (methods run: r²SCAN+SOC) used 41 vCPU-minutes.", "A calculation may also rest on runs that weren't added for it."]}}